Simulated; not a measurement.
{"formula": "Ba2NiTe2F2", "space_group": "P-4m2", "property": "orbital make-up of the electronic states", "method": {"name": "r²SCAN, with Löwdin's projections of the states", "program": "our DFT code", "known_error": "In our tests on 61 crystals, our DFT code and VASP agreed within 0.05 eV on a centre and 1 point on a share nine times in ten, but another choice of orbitals often changes a share by 10 to 60% of itself, and typically moves a centre by 0.1 eV, or by 0.3 for an early metal's d and 0.7 for a metal's p."}, "notes": ["Our DFT code projects the states on free atoms' orbitals, made orthogonal by Löwdin's method, and our own script averages over energy, so counts and shares are approximate.", "A shell's centre is the mean energy of the middle 80% of its filled states, over all its element's atoms, and its marks are the means around their 10% and 90% points. Its count includes its share of the bonds, so a formally empty shell has one too.", "What a shell has below the lowest energy that is counted, as in the 2s bands of N, O and F, is left out, so its count can be short.", "Energies are from the Fermi level, and states are counted down to −12 eV, or −17 for Ba 5p and Te 5s. A shell may have gaps between its marks, so its centre is a mean and needn't be a level. Weight in a distant band can pull a mark far out, and the centre too.", "Densities of states are of both spins, and are converged to about 5%, except beside narrow peaks and in dips. Those at the Fermi level are averaged over about 0.1 eV, so beside a steep edge they take in its tail.", "The rest of the states lies in shells that aren't named, such as most elements' outer s, or in no orbital, as between the atoms. Most metals' empty p shells aren't projected on, so their neighbours' counts and shares take in part of that weight.", "The empty d shell of Ba is projected on for the shares, and not for the counts.", "The d shell of Ba is wide enough to take in part of the neighbours' states, so its weight at the Fermi level can be too high.", "These states are calculated without spin–orbit coupling, which would split Ba 5p and Te 5p."], "caution": "The crystal's structure or ground state is in some doubt; see the notes after the results.", "structure": {"cell": {"a": 4.48, "c": 8.71}, "sites": [["Ba", "2g", 0, 0.5, 0.3336], ["Ni", "1a", 0, 0, 0], ["Te", "2g", 0, 0.5, 0.8664], ["F", "1c", 0.5, 0.5, 0.5], ["F", "1d", 0, 0, 0.5]], "relaxed_in": "r²SCAN", "starting_structure": "a calculated one from the Open Quantum Materials Database"}, "values": {"filled_shells": {"Ba 5p": {"electrons_per_atom": 6.0, "centre_eV": -13.06, "lower_mark_eV": -13.3, "upper_mark_eV": -12.2}, "Ni 3d": {"electrons_per_atom": 8.9, "centre_eV": -1.85, "lower_mark_eV": -3.3, "upper_mark_eV": -0.6}, "Te 5s": {"electrons_per_atom": 1.8, "centre_eV": -10.89, "lower_mark_eV": -11.8, "upper_mark_eV": -9.7}, "Te 5p": {"electrons_per_atom": 4.8, "centre_eV": -2.43, "lower_mark_eV": -4.2, "upper_mark_eV": -0.5}, "F 2p": {"electrons_per_atom": 5.7, "centre_eV": -5.49, "lower_mark_eV": -5.7, "upper_mark_eV": -5.2}}, "states_at_the_fermi_level_per_eV_per_atom": 0.42, "mean_states_per_eV_per_atom_in_ranges_from_the_fermi_level": {"−1.5 to 0 eV": 0.63, "−0.3 to 0 eV": 0.48, "0 to 0.3 eV": 0.29, "0 to 1.5 eV": 0.19}, "shares_at_the_fermi_level_percent": {"Te 5p": 47, "Ni 3d": 39, "Ba 5d": 8, "F 2p": 1, "Te 5s": 1, "the rest": 4}, "states_at_the_fermi_level_per_eV_per_atom_of_its_element": {"Ba 5d": 0.12, "Ni 3d": 1.16, "Te 5s": 0.01, "Te 5p": 0.7, "F 2p": 0.011}}, "ground_state": {"method": "r²SCAN", "program": "our DFT code", "energy_above_hull_meV_per_atom": 65, "magnetic_order": "antiferromagnetic"}, "notes_on_the_results": {"notes": ["Within 1.5 eV of the Fermi level the density of states, per eV and atom and averaged over about 0.1 eV, is highest (1.30) at the lower end of that range. Within 1.5 eV of the Fermi level it is lowest (0.000) at the upper end of that range.", "The remaining notes are on the crystal's structure and ground state.", "Only some starts reach its moments, and DFT often gives such a metal moments that the real one lacks, so this one's may not be real."]}, "run_times": {"this_property": ["Our DFT code, r²SCAN single point with density of states, 2 runs (14 atoms, 144 k-points, 968-point k-mesh for the density of states, spin-polarised): 71 to 73 s each on 16 vCPUs (AMD EPYC).", "Of these, the runs added for the analysis of the shells (methods run: r²SCAN) used 19 vCPU-minutes.", "Of these, the runs added for the analysis of the Fermi level (methods run: r²SCAN) used 19 vCPU-minutes.", "A calculation may also rest on runs that weren't added for it."]}}